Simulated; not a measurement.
{"formula": "La2RhIn3", "space_group": "Pmm2", "property": "plasma frequency and Fermi velocity", "method": {"name": "r²SCAN", "program": "The DFT code and BoltzTraP2 26.3.1", "known_error": "In our tests on 28 metals, its plasma frequencies missed the measured ones by 13% in the median and were mostly too high, most of all in the magnets Fe and FeSn, at 1.7 and 2.6 times the measured."}, "notes": ["BoltzTraP2 interpolated the bands from 230 irreducible k-points. The sums over the Fermi surface are at 300 K, without spin–orbit coupling. The plasma frequency is Drude's, unscreened. All electrons are taken to have one mean free path λ, which isn't calculated. Correlations that make electrons heavier are left out."], "values": {"plasma_frequency_eV": 3.3, "rms_fermi_velocity_1e5_m_per_s": 4.0, "resistivity_times_mean_free_path_1e-16_ohm_m2": 19.9, "lowest_plasma_frequency_eV": 2.16, "highest_plasma_frequency_eV": 4.56, "resistivity_times_mean_free_path_along_best_axis_1e-16_ohm_m2": 11.4, "resistivity_times_mean_free_path_along_worst_axis_1e-16_ohm_m2": 37.1}, "structure": {"cell": {"a": 3.936, "b": 4.89, "c": 8.398}, "sites": [["La", "1a", 0, 0, 0], ["La", "1b", 0, 0.5, 0.4312], ["Rh", "1c", 0.5, 0, 0.2715], ["In", "1c", 0.5, 0, 0.6024], ["In", "1d", 0.5, 0.5, 0.1268], ["In", "1d", 0.5, 0.5, 0.785]], "relaxed_in": "r²SCAN", "starting_structure": "a calculated one from the Alexandria database"}, "ground_state": {"method": "r²SCAN", "program": "dft", "energy_above_hull_meV_per_atom": 83, "magnetic_order": "none"}, "notes_on_the_results": {"notes": ["The plasma frequency is 4.56 eV along a, 2.69 along b and 2.16 along c, with a root mean square of 3.30. On their own k-mesh, these sums have 0.70 states per eV and atom at the Fermi level.", "The resistivity times λ is 11.4 × 10⁻¹⁶ Ω m² along a, 27.2 along b and 37.1 along c, with a harmonic mean of 19.9."]}, "run_times": {"this_property": ["r²SCAN single point with band energies (6 atoms, 280 k-points, bands at 92 k-points): 27 s on 4 vCPUs (AMD EPYC).", "r²SCAN single point with band energies, 2 runs (6 atoms, 280 k-points): 10 s (bands at 230 k-points) and 17 s (bands at 320 k-points) on 16 vCPUs (AMD EPYC).", "BoltzTraP2, band interpolation and Boltzmann transport, 2 runs (6 atoms, 6 bands): 4 s (92 irreducible k-points) and 4 s (230 irreducible k-points) on 4 vCPUs (AMD EPYC).", "Together these used 9.5 vCPU-minutes."]}}